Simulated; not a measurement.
{"property": "XPS core-level shifts at a defect", "host": "wurtzite ZnO", "formula": "ZnO", "space_group": "P6_3mc", "defect": "Au on a site of Zn", "symbol": "Au_Zn(-1)", "charge": -1, "series": ["Core-level shifts of the host's atoms around a guest on a site of Zn in wurtzite ZnO"], "method": "Every value is calculated by DFT, and not measured, in the plane-wave PAW program VASP 6.6.1. The cell has 140 sites, on a lattice from r²SCAN in our DFT code, with one mean-value k-point, a cutoff of 410 eV, a finer grid for the density than usual and the PAW files Au, O and Zn. The start is the lowest state of this charge in an earlier search of many sites, shapes and spins, in r²SCAN and HSE06. Its relaxation is in the meta-GGA r²SCAN, as a closed shell. That state's bonds, charges and core levels are used to choose at most three atoms, within 5.5 Å of the defect. On that structure, r²SCAN, the screened hybrid HSE06 and the GGA PBEsol give each one's binding energy as the difference of two total energies (ΔSCF), without and with a whole core hole. Its electron leaves the cell, the valence electrons relax, and the atoms and the other core electrons are held. The hole has no spin, and there is no spin–orbit coupling. Such an energy holds a constant of the PAW file, so only its shift is given, from a reference in the same supercell. Our own code aligns each cell with the perfect one by its far atoms' core levels, and takes out the potential of a charged defect's images, as Kumagai and Oba's point charges (Phys. Rev. B 89, 195205) in the crystal's calculated static permittivity. Bader charges are from critic2, with the smooth valence density summed in the whole density's basins, so they can differ from all-electron ones. The warm-ups start from neutral atoms' density, which in a charged cell draws a harmless warning from VASP's mixer (BRMIX).", "definitions": "A positive shift is to a higher binding energy. It's that between two peaks of one sample, with one Fermi level, in the limit of few defects. A defect that moves the Fermi level also moves all the peaks together, which isn't counted. A charged defect's own potential is counted, with no screening by free carriers or by a nearby defect of the other sign. The initial-state part is from the Kohn–Sham core level in the ground state, and the screening part is the rest, which is negative where the electrons screen the hole better than at the reference. The final state is the one that an SCF with a closed shell reached, and there are no satellites, widths or intensities. Few atoms lie beside a dilute defect, so a shift doesn't show that its peak could be seen. A small v is a vacancy.", "lab_check": "This method missed its lab check, whose mark was a mean miss of 25%. On 36 shifts of a host's atom with one or two known bonds changed, r²SCAN's mean miss was 0.63 eV, or 56% of the measured shifts' mean size (59% in HSE06 and 52% in PBEsol). Of the 34 that were measured at 0.3 eV or more, it gave 33 the right sign and 1 almost no shift, but it gave the smaller shift of Si–H in silicon the wrong sign. All are lines of O, C, Si, Ge or As, so no metal's line was checked, and none was measured at a lone defect in a bulk crystal. They are of the same bond at a surface, at an interface or in a film, where its strain, screening and charge differ. Our shift was too large in 13 of the 14 where our defect was charged (mostly O–H), and too small in 15 of the 22 where it was neutral. On 6 shifts between two forms of a guest, mostly in heavily doped or implanted samples, r²SCAN's mean miss was 2.55 eV (89%), with every sign right. Most of that miss is from two shifts in SiO₂ between forms of opposite charge, which it made about 2.5 times too large.", "known_error": "In our tests in r²SCAN, a cell about twice as large moved 35 shifts at 16 charged defects by a mean 0.02 eV (1.5% of their mean size) and at most 0.08, and 12 shifts at 6 neutral ones by a mean 0.04 eV (6%) and at most 0.15, at a deep defect in silicon. A cutoff of 600 eV with harder PAW files for the light elements moved 20 shifts by a mean 0.01 eV (0.7%). Like atoms' core levels in the perfect cells differ by up to 0.04 eV, and mostly by under 0.01, so a shift of under 0.1 eV means little. Searching 47 defects again, with three times the random moves, found a state that was over 0.1 eV lower at 5 of their 154 stable charges (3%), all in oxides.", "notes": ["Au's own line isn't given, as this defect is the reference for Au's other forms in this crystal."], "lines": [{"line": "O 1s", "atom": "O2", "which": "the O whose bonds the defect changes most, or one of several such, which is on or near a site of its own, 2.1 Å from the nearest part of the defect", "neighbours_in_r²SCAN": "3 Zn at 1.92 to 2.00 Å and 1 Au at 2.06 Å", "Bader_charge_in_r²SCAN_e": -1.15, "against": "the line of O in the perfect crystal", "shift_eV": {"r²SCAN": -0.47, "HSE06": -0.47, "PBEsol": -0.41}, "agreement_between_methods": "The three methods agree on the sign. They span 0.06 eV, or 13% of their mean size.", "parts_in_r²SCAN_eV": {"initial_state": -0.21, "screening": -0.26}, "alignment_and_images_included_in_r²SCAN_eV": -0.26, "reference_sites_in_r²SCAN": [{"neighbours": "4 Zn at 1.97 to 1.98 Å", "Bader_charge_e": -1.27}]}, {"line": "O 1s", "atom": "O5", "which": "of the O at and around the defect, the one with the largest initial-state shift, which is on or near a site of its own, 2.7 Å from the nearest part of the defect", "neighbours_in_r²SCAN": "3 Zn at 1.90 to 1.91 Å", "Bader_charge_in_r²SCAN_e": -1.25, "against": "the line of O in the perfect crystal", "shift_eV": {"r²SCAN": -1.32, "HSE06": -1.36, "PBEsol": -1.25}, "agreement_between_methods": "The three methods agree on the sign. They span 0.11 eV, or 8% of their mean size.", "parts_in_r²SCAN_eV": {"initial_state": -1.21, "screening": -0.11}, "alignment_and_images_included_in_r²SCAN_eV": -0.25, "reference_sites_in_r²SCAN": [{"neighbours": "4 Zn at 1.97 to 1.98 Å", "Bader_charge_e": -1.27}]}, {"line": "Zn 2p", "atom": "Zn19", "which": "of the Zn at and around the defect, the one with the largest initial-state shift, which is on or near a site of its own, 3.9 Å from the nearest part of the defect", "neighbours_in_r²SCAN": "4 O at 1.90 to 2.02 Å", "Bader_charge_in_r²SCAN_e": 1.27, "against": "the line of Zn in the perfect crystal", "shift_eV": {"r²SCAN": -0.62, "HSE06": -0.65, "PBEsol": -0.58}, "agreement_between_methods": "The three methods agree on the sign. They span 0.07 eV, or 11% of their mean size.", "parts_in_r²SCAN_eV": {"initial_state": -0.59, "screening": -0.03}, "alignment_and_images_included_in_r²SCAN_eV": -0.24, "reference_sites_in_r²SCAN": [{"neighbours": "4 O at 1.97 to 1.98 Å", "Bader_charge_e": 1.27}]}], "structure_in_r²SCAN": {"shape": "One Au lies 0.78 Å from a 4-fold site of Zn, with 2 O at 2.06 Å and 2 Zn at 2.74 to 2.75 Å.", "largest_force_eV_per_Å": 0.04, "triplet_above_the_closed_shell_at_this_structure_and_k_point_eV": 1.74, "nearest_and_most_shifted_atoms": {"columns": "atom, x, y and z (Å from the defect's middle), Bader charge (e), and initial-state shift (eV; O 1s and Zn 2p) from its own site in the perfect crystal, or for one of the defect's own atoms from its reference", "rows": ["Au1 0.000 0.000 0.000 +0.35 –", "O2 1.300 -1.561 -0.313 -1.15 -0.21", "O3 -0.701 1.910 -0.299 -1.15 -0.20", "O4 -0.591 -0.338 2.594 -1.25 -1.21", "O5 -2.322 -1.347 -0.307 -1.25 -1.21", "Zn6 2.691 -0.313 0.391 +1.27 -0.26", "Zn7 1.076 2.500 0.396 +1.27 -0.27", "Zn8 -0.609 1.520 -2.259 +1.27 -0.25", "Zn9 1.010 -1.285 -2.277 +1.27 -0.25", "O10 -0.607 -0.346 -2.945 -1.26 -0.39", "O11 2.709 1.569 -0.246 -1.27 -0.35", "Zn12 -2.194 -1.272 -2.215 +1.26 -0.53", "Zn13 -0.596 1.531 2.967 +1.27 -0.53", "Zn14 1.024 -1.282 2.969 +1.27 -0.53", "Zn15 1.020 -3.300 0.441 +1.28 -0.38", "Zn16 -2.352 2.541 0.446 +1.28 -0.39", "Zn17 -3.791 -0.345 0.376 +1.27 -0.57", "Zn18 -2.200 -3.117 0.383 +1.27 -0.55", "Zn19 -2.206 -1.275 2.955 +1.27 -0.59"]}, "primitive_cell_Å": ["3.2354 0.0000 0.0000", "-1.6177 2.8020 0.0000", "0.0000 0.0000 5.2115"], "supercell_matrix": [[2, 4, -1], [1, -3, -1], [-4, -3, -1]], "nearest_image_Å": 12.4}, "run_times": ["r²SCAN relaxation in VASP, with core levels and a triplet's single point (140 atoms): 845 s on 16 vCPUs (AMD EPYC).", "r²SCAN relaxation of the perfect cell in VASP, with core levels (140 atoms): 606 s on 16 vCPUs (AMD EPYC).", "r²SCAN single point in VASP, and its Bader charges in critic2, 2 runs (140 atoms): 315 to 525 s each on 16 vCPUs (AMD EPYC).", "r²SCAN single points without a core hole and with each, in VASP, from a semilocal warm-up, 3 runs (140 atoms): 648 to 1,297 s each on 16 vCPUs (AMD EPYC).", "HSE06 single point without a core hole, in VASP, from a semilocal warm-up, 2 runs (140 atoms): 999 to 1,529 s each on 16 vCPUs (Intel Xeon).", "HSE06 single point with a core hole, in VASP, from a semilocal warm-up, 5 runs (140 atoms): 1,057 to 1,996 s each on 16 vCPUs (AMD EPYC, Intel Xeon).", "PBEsol single points without a core hole and with each, in VASP, from a semilocal warm-up, 3 runs (140 atoms): 512 to 907 s each on 16 vCPUs (AMD EPYC).", "PBEsol single point without a core hole, in VASP, from a semilocal warm-up (140 atoms): 241 s on 16 vCPUs (AMD EPYC)."]}